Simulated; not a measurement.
{"formula": "Ba2Bi2O7", "space_group": "Imma", "property": "point defect", "of": {"defect": "Cl on O's site", "site": ["O", "4e", 0, 0.25, 0.8512]}, "method": {"name": "r²SCAN supercell at one k-point, searched from several starting structures in PBEsol, relaxed in VASP, given its energies by single points in our DFT code, corrected for its size, and set against HSE06's band edges", "program": "VASP 6.6.1 for the supercells' structures, with our DFT code for their energies, our DFT code for the band edges and the permittivity, and pydefect 0.10.1 for the correction", "known_error": "Twenty donors' levels were 0.15 eV from measured ones on average, but the seven deeper than 0.1 eV were 0.4 off and the worst 1.4; formation energies were 0.5 eV off for Schottky and Frenkel pairs, nearly all in halides, and a like calculation of neutral oxygen vacancies was 0.8 eV off. All those tests but the oxygen vacancies' had VASP's energies for the supercells, and not our DFT code's. The cells weren't relaxed again in our DFT code, which would usually change the energies only slightly."}, "notes": ["Only the nearest neighbours are listed, so longer bonds may be left out."], "caution": "Some of these results are doubtful; see the notes after them.", "structure": {"cell": {"a": 8.011, "b": 11.038, "c": 8.175}, "sites": [["Ba", "4a", 0, 0, 0], ["Ba", "4c", 0.25, 0.25, 0.25], ["Bi", "4b", 0, 0, 0.5], ["Bi", "4d", 0.25, 0.25, 0.75], ["O", "4e", 0, 0.25, 0.8512], ["O", "8h", 0, 0.0915, 0.2851], ["O", "16j", 0.204, 0.1192, 0.5673]], "relaxed_in": "r²SCAN", "starting_structure": "a guess, made by putting other elements into another crystal's structure, and relaxing or resizing it with learned potentials"}, "values": {"host_band_gap_eV": 1.43, "stable_charges": [1, 0], "further_charges_may_be_stable": true, "transition_levels": [{"charges": "+1/0", "above_valence_band_eV": 1.42, "below_conduction_band_eV": 0.01, "kind": "shallow donor"}], "formation_energy_with_fermi_level_at_valence_band_top_eV": {"+1": 0.06, "0": 1.48}, "formation_energy_with_fermi_level_in_mid_gap_eV": 0.78, "growth_for_these_energies": {"chemical_potentials_from_elements_at_0_K_eV": {"Cl": -1.42, "O": -0.19}, "in_equilibrium_with": ["solid BaBiO₃ from the Materials Project", "solid BaBiO₂Cl from the Materials Project"]}}, "ground_state": {"method": "r²SCAN", "program": "our DFT code", "energy_above_hull_meV_per_atom": 0, "magnetic_order": "none"}, "notes_on_the_results": {"notes": ["Charges from +1 to −1 were calculated, in a supercell of 88 atoms whose images lie 11.4 Å apart. There, at one mean-value k-point, away from Γ, VASP relaxed eleven defect structures with PBEsol, and then, with r²SCAN, the best at each charge that the defect held. A relaxation stops, often at its first step in the second functional, once it is predicted to gain under 4 meV more in the first or 8 meV in the second, and that gain is counted. One that runs out of steps may have up to 50 meV left. The size correction (after Kumagai and Oba) uses a static permittivity of 16.5 to 19.4 by axis. Of three sites it is on the one that is lowest at a charge of +1, by 0.47 and 0.49 eV in PBEsol. Its other charges were started only there, and on another site its levels may differ.", "Aligned by the mean electrostatic potential, HSE06's valence-band top lies 0.79 eV below r²SCAN's, and its conduction-band bottom 0.14 eV above r²SCAN's, whose gap is 0.50 eV with the supercell's settings. These values leave out spin–orbit coupling, which widens the ground state's gap by 0.03 eV. Unless it is said below, a deep level stays put while those edges move, so its depth changes by that edge's shift.", "The formation energies and levels are from single points in our DFT code with r²SCAN, at the same k-point, on the structures that VASP relaxed: the perfect cell's and the defect's at a charge of +1. The elements' energies are our DFT code's too, as the chemical potentials are. The structures, the spins, the orbitals that decide which states count and the band masses are VASP's. So are r²SCAN's own gap and band edges above.", "The level (+1/0) is shallow: no deeper state of its electron was found by a search that began in PBEsol, and a hydrogen-like model with a calculated band mass of 0.32 free-electron masses binds it by roughly 0.013 eV.", "At a charge of +1, it has 2 Bi at 2.67 Å, 4 O at 2.84 Å and 4 Ba at 3.08 to 3.41 Å, where O had 2 Bi at 2.17 Å, 4 O at 2.86 Å and 2 Ba at 3.02 Å, and lies 0.5 Å off the site.", "By these energies the crystal can't form from O₂ at 1000 K and 1 bar (−1.10 eV for O), so the growth that needs the least of that gas is taken, whether or not it is the best.", "At a charge of −1 the extra electrons spread widely from each of the search's usual starting structures that settled in PBEsol, whose conduction band lies too low. So three distorted starting structures were relaxed again at a k-point where that band lies 0.55 eV higher. None gave a settled structure with those electrons localised in the gap. A DX centre isn't ruled out.", "The supercell's shape and volume were held, and the strain around this Cl reaches its images, so the formation energies may be too high or too low.", "The remaining notes are on the crystal's structure and ground state.", "At its size, the gap in r²SCAN is typically 20 to 40% too narrow, by our tests, and can be under half the real one."]}, "run_times": {"this_property": ["Our DFT code, r²SCAN single point (22 atoms, 3×3×3 k-mesh): 15 s on 4 vCPUs (AMD EPYC).", "Our DFT code, HSE06 single point with band energies (22 atoms, 48 k-points, bands at 3 k-points): 19 min on 16 vCPUs (AMD EPYC).", "Our DFT code, r²SCAN single point with band energies (22 atoms, 4×4×4 k-mesh, bands at 4 k-points): 18 s on 4 vCPUs (AMD EPYC).", "Our DFT code, r²SCAN DFPT Γ-point phonons, permittivity and Born charges with their ground state (22 atoms, 4×4×4 k-mesh, further k-points of its own for the field's response): 2.5 min on 16 vCPUs (AMD EPYC).", "pydefect, finite-size charge corrections, 13 runs: 2 to 3 s each on 4 vCPUs, summing to 35 s.", "Our DFT code, r²SCAN single point, 2 runs (88 atoms, 1 k-point): 76 s and 1.8 min (charged cell) on 4 vCPUs (Intel Xeon).", "Its runs, timed or not, include those on the perfect crystal, and any on an element, but not those behind its hull of competing phases."]}}